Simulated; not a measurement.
{"formula": "Rb3PmEr2S6", "space_group": "C2/m", "property": "effective masses", "method": {"name": "r²SCAN+rVV10 without spin–orbit coupling or phonons, as the bare bands' conductivity masses, averaged over each edge's carriers at 300 K", "program": "Our DFT code and BoltzTraP2 26.3.1", "known_error": "We have no test with 4f electrons in the core, and in our tests against HSE06 with spin–orbit coupling, r²SCAN's mean masses were 8% off for the electrons of 12 semiconductors and 13% off for the holes of nine, which were mostly too light."}, "notes": ["A carrier's mass is the harmonic mean over directions.", "The distance to the next band is the least at one k-point, among the states within 0.1 eV of the edge.", "Real 4f levels, which are left out, can lie within the gap, and then take the place of a band edge.", "Coordinates of k are in the reciprocal axes of the conventional cell.", "The remaining notes are on the crystal's structure and ground state.", "Pm and Er are calculated as trivalent, with their 4f electrons held in the core, so those moments and levels are left out. Their PAW files are pslibrary's, regenerated with an added f projector that was set by agreement with VASP.", "The gap in r²SCAN+rVV10 is usually too narrow, but the 4f levels that are left out, above all Pr's and Tb's, can really lie inside a wide gap, and make the real one narrower still."], "structure": {"cell": {"a": 7.019, "b": 12.157, "c": 7.964, "beta": 107.1}, "sites": [["Rb", "2a", 0, 0, 0], ["Rb", "4g", 0, 0.3352, 0], ["Pm", "2d", 0, 0.5, 0.5], ["Er", "4h", 0, 0.1668, 0.5], ["S", "4i", 0.2218, 0, 0.6937], ["S", "8j", 0.2362, 0.3286, 0.6944]], "relaxed_in": "r²SCAN+rVV10", "starting_structure": "a calculated one from the Alexandria database"}, "values": {"electron_mass_mₑ": 0.54, "electron_masses_by_direction_mₑ": {"along b": 0.49, "along a": 0.49, "normal to the ab plane": 0.68}, "electron_density_of_states_mass_mₑ": 1.3, "effective_density_of_conduction_states_at_300_K_per_cm3": 3.8e+19, "conduction_bottom_at": "zone-boundary point k = (0, 1, 0)", "distance_to_the_next_conduction_band_eV": 0.47, "hole_mass_mₑ": 0.91, "hole_masses_by_direction_mₑ": {"along a": 0.65, "along b": 0.65, "normal to the ab plane": 4.4}, "hole_density_of_states_mass_mₑ": 1.7, "effective_density_of_valence_states_at_300_K_per_cm3": 5.8e+19, "valence_top_at": "Γ", "distance_to_the_next_valence_band_eV": 0.0}, "ground_state": {"method": "r²SCAN+rVV10", "program": "our DFT code", "energy_above_hull_meV_per_atom": 4, "magnetic_order_without_4f_moments": "none"}, "notes_on_the_results": {"notes": ["Two bands meet at the valence top, to within 5 meV."]}, "run_times": {"this_property": ["Our DFT code, r²SCAN+rVV10 single point with band energies, 6 runs (12 atoms, 30 k-points): from 12 s (bands at 55 k-points) to 73 s (bands at 320 k-points) on 16 vCPUs (Intel Xeon), summing to 3.2 min.", "BoltzTraP2, band interpolation and Boltzmann transport (12 atoms, 6 bands, 676 irreducible k-points): 27 s on 4 vCPUs (AMD EPYC).", "Together these used 54 vCPU-minutes."]}}